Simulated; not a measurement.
{"property": "adsorption energy", "adsorbate": "Ti(OiPr)4", "adsorbate_name": "tetraisopropoxotitanium", "adsorbate_formula": "C12H28O4Ti", "surface": "Ru(0001), with a full layer of H in fcc hollows", "series": ["Adsorption of compounds of Ti on Ru(0001), with a full layer of H in fcc hollows, changing the ligands", "Adsorption of Ti(OiPr)4 on Ru(0001), changing how the surface is ended"], "definition": "The energy of the slab with one adsorbate, less those of the relaxed clean slab and the free adsorbate, so that a negative one means binding. It has no zero-point, thermal or spin–orbit term.", "method": "Plane-wave PAW DFT, with a dipole correction and Gaussian smearing of 0.2 eV, extrapolated to none. r²SCAN+rVV10 relaxed the slabs at a cutoff of 570 eV with a shifted 2×2 mesh, and their energies are single points with a shifted 3×3 mesh. rev-vdW-DF2 and vdW-DF2 each relaxed the lowest structure and its references again, with no search of its own (so a looser form may be lower in it) and with the slab scaled to its own lattice, at 510 eV (570 for vdW-DF2). The free adsorbate is in a box, at Γ with 0.01 eV of smearing, relaxed from a conformer that the learned potential OrbMol chose. The DFT code's cutoffs are the middle of a smooth edge, and its single points have its search for lower electronic states. The slab's runs have no spin, and that with the adsorbate was tested for a magnetic state.", "slab": "The slab was cut from the bulk crystal, with 4 atomic layers. The lowest 2 are held at the bulk's places. Its pattern was then repeated in a wider cell. Its cell has 100 Ru and 25 H, and one adsorbate on one side, which is 0.63 per nm².", "search": "The learned potential PET-MAD with D3 and another learned potential proposed poses from 240 starts and 48 further moves. DFT took a few steps in 10 trials, and went on to relax 4. The search was for the whole molecule, and didn't look for its reactions, whose products may lie much lower. Starts were put in contact, so a barrier may lie between the gas and a structure here.", "known_errors": "This sort of face wasn't checked against measurements. On others r²SCAN+rVV10 mostly bound small adsorbates too strongly, with mean errors of 23% for atoms, radicals and CO on bare metals, 31% for other molecules there and 41% on bare conducting compounds. Against the RPA on its own structures, on Cu, Ru, Mo and TiN, r²SCAN+rVV10 bound molecules more strongly by 0.42 eV on average (44%, in 38 cases), and atoms and radicals by 0.45 eV (12%, in 17). rev-vdW-DF2 did so by 21% and 13%. In 70 random cases, two searches that were at least as thorough as this one differed by over 0.05 eV in five (by up to 1.2 eV, or about 50%), and in a sixth only one of them found a minimum with the molecule whole. So a lower structure is missed in a few per cent or more. In 25 cases, 1.3 to 2 times the area moved the energy by 0.02 eV on average (1%), and 0.19 at most. On ten metallic faces two more held layers moved CO's and O's energies by 0.06 eV on average (2%), and by 0.13 at most.", "adsorption_energy_eV": {"r²SCAN+rVV10": -1.21, "rev-vdW-DF2": -1.01, "vdW-DF2": -0.95}, "agreement": "The 3 functionals agree on the sign. They span 0.26 eV, or 21% of r²SCAN+rVV10's value.", "log10_of_the_desorption_rate_per_s": {"about": "Only an estimate, which takes the binding energy for the barrier. Its prefactor of 1e16 per second is assumed, and could be off by two or three powers of ten. Each 0.1 eV of error in the energy is about another, and r²SCAN+rVV10 mostly binds too strongly, so the true rate is probably higher, and may lie outside the range. A reaction may come first.", "150 °C": {"r²SCAN+rVV10": 2, "range_over_the_functionals": [2, 5]}, "300 °C": {"r²SCAN+rVV10": 5, "range_over_the_functionals": [5, 8]}}, "in_r²SCAN+rVV10": {"geometry": {"about": "A bond here is a distance within 0.4 Å of the sum of two covalent radii, or 0.3 Å with H.", "binding": "No atom of it is within bonding distance of the surface, and it has no ordinary hydrogen bond.", "pair_that_comes_nearest_to_a_bond_ang": {"adsorbate H to surface Ru": 2.83}, "height_of_its_lowest_O_over_the_outermost_Ru_ang": 3.33, "its_most_changed_bonds_free_and_adsorbed_ang": {"Ti–O": [[1.806, 1.778], [1.796, 1.817], [1.814, 1.821], [1.801, 1.806]]}, "largest_move_in_the_slab_but_for_H_ang": {"Ru": 0.01}, "shortest_distance_to_its_periodic_images_ang": 4.91}, "parts_of_the_energy_eV": {"straining_the_slab": 0.01, "straining_the_adsorbate": 0.05, "between_its_periodic_images_without_the_slab": -0.01, "joining_the_two_in_those_shapes": -1.26}, "rVV10's_term_within_the_whole_eV": -0.97, "bader_charges_e": {"net_on_the_adsorbate's_atoms": -0.01}, "dipole_of_the_free_adsorbate_debye": 1.78, "work_function_clean_and_covered_eV": [5.08, 4.17], "d_band_centre_of_the_clean_site_from_the_fermi_level_eV": {"Ru": -1.81}, "structure": {"about": "In Å, from the slab's nearest atom, with z along the outward normal.", "cell_ang": [[13.485, 0.0, 0.0], [-6.743, 11.678, 0.0], [0.0, 0.0, 31.0]], "adsorbate": ["Ti 0.02 -3.11 2.96", "C -0.77 -6.46 3.08", "C -1.86 -5.48 2.72", "C -2.90 -5.30 3.81", "O -1.30 -4.22 2.38", "H -0.03 -6.53 2.28", "H -0.26 -6.14 3.99", "H -1.19 -7.46 3.25", "H -2.38 -5.84 1.81", "H -2.42 -4.92 4.72", "H -3.66 -4.58 3.50", "H -3.38 -6.24 4.04", "C 3.45 -3.07 3.83", "C 2.97 -3.99 2.72", "C 3.10 -5.46 3.07", "O 1.63 -3.69 2.39", "H 3.32 -2.02 3.54", "H 2.88 -3.25 4.75", "H 4.51 -3.24 4.04", "H 3.57 -3.79 1.82", "H 2.72 -6.08 2.25", "H 4.14 -5.72 3.25", "H 2.52 -5.69 3.97", "C 0.44 -4.47 6.63", "C 0.14 -3.07 6.13", "C -1.11 -2.49 6.76", "O 0.01 -3.08 4.73", "H 0.61 -4.48 7.70", "H -0.41 -5.13 6.41", "H 1.32 -4.88 6.14", "H 1.00 -2.42 6.37", "H -1.98 -3.11 6.52", "H -1.30 -1.48 6.39", "H -1.01 -2.45 7.85", "C -0.41 0.50 3.73", "C -1.11 -0.35 2.68", "C -2.48 -0.84 3.12", "O -0.28 -1.44 2.31", "H -1.01 1.37 3.98", "H 0.56 0.84 3.35", "H -0.24 -0.09 4.63", "H -1.24 0.27 1.77", "H -3.15 0.00 3.31", "H -2.93 -1.46 2.34", "H -2.40 -1.43 4.03"], "nearest_atoms_of_the_slab": ["H 0.00 0.00 0.00", "H -2.73 -4.68 0.00", "H 2.68 -4.71 -0.01", "H -2.72 -0.02 0.01", "H 4.02 -2.34 0.02", "H -1.36 -7.03 0.01", "H 1.33 -7.02 0.02", "H -1.37 2.33 0.02", "H 5.38 -4.69 0.02", "H -1.39 -2.35 0.01", "H -4.06 -2.36 0.02", "H -4.07 -7.03 0.02", "H -0.02 -4.71 0.01", "H 1.35 -2.35 0.01", "H 4.03 -7.03 0.02", "Ru -1.37 0.76 -1.01", "Ru -2.71 -6.25 -1.01", "Ru 4.03 -3.91 -1.01", "Ru 2.68 -6.25 -1.01", "Ru -0.02 -6.25 -1.01", "Ru -0.02 -1.58 -1.01", "Ru -2.71 -1.58 -1.01", "Ru -1.36 -3.91 -1.01", "Ru 1.33 -3.91 -1.01", "H -0.02 -9.36 0.02", "H -5.41 -0.02 0.02", "Ru 2.68 -1.58 -1.01", "H -5.41 -4.69 0.02"]}}, "as_the_other_functionals_relaxed_it": {"rev-vdW-DF2": {"lattice_longer_by_percent": 0.5, "distance_from_its_H_to_Ru_ang": 2.85}, "vdW-DF2": {"lattice_longer_by_percent": 3.6, "distance_from_its_H_to_Ru_ang": 2.95}}, "orbital_levels_from_the_vacuum_eV": {"about": "An empty level within 1.2 eV of the vacuum is left out.", "r²SCAN+rVV10": {"free_adsorbate": {"highest_filled": -6.15, "lowest_empty": -1.46}}}, "runs_below": "They are those on the slab with its adsorbate, and any that ran out of memory. The references' had like inputs, and are left out with their warnings. The first steps were stopped after six on purpose, which the DFT code can call a failure.", "run_times": ["relaxations with a learned potential, and not DFT (170 atoms): 60 s on one shared H100.", "search for poses with the learned potential PET-MAD-S 1.6.0 and D3 (170 atoms): 2,533 s on 16 vCPUs (Intel Xeon).", "run in the DFT code that needed more memory, 10 runs: 152 to 710 s each on 8 vCPUs (AMD EPYC, Intel Xeon).", "r²SCAN+rVV10 first steps from several poses in the DFT code, 3 runs (170 atoms): 1,350 to 5,102 s each on 16 vCPUs (AMD EPYC, Intel Xeon).", "r²SCAN+rVV10 relaxation, 4 runs (170 atoms): 117 to 416 s each on 16 vCPUs (AMD EPYC, Intel Xeon).", "r²SCAN+rVV10 single point, 4 runs (170 atoms): 492 to 3,086 s each on 32 vCPUs (Intel Xeon).", "rev-vdW-DF2 relaxation (170 atoms): 1,071 s on 16 vCPUs (AMD EPYC).", "rev-vdW-DF2 single point (170 atoms): 140 s on 32 vCPUs (AMD EPYC).", "vdW-DF2 relaxation (170 atoms): 1,907 s on 16 vCPUs (Intel Xeon).", "vdW-DF2 single point (170 atoms): 254 s on 32 vCPUs (AMD EPYC)."]}